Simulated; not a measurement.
{"formula": "RbErS2", "space_group": "R-3m", "property": "quasiparticle band gap", "method": {"name": "G₀W₀ from r²SCAN, without phonons or spin–orbit coupling", "program": "our DFT code", "known_error": "In our tests on five crystals with 4f electrons in the core, to which it gave 4 to 7 eV, G₀W₀ from r²SCAN lay 0.4 to 2.2 eV above the measured gap, mostly an edge of absorption, which real 4f levels can lower."}, "notes": ["The 4f electrons of Er are held in the core, so this is the gap between the other bands, and any 4f level inside it is missed. There is no harder PAW file with that core, so every run has the usual one for Er.", "Excitons absorb light below this gap: by some tens of meV in a covalent semiconductor, by up to several tenths of an eV in an oxide, and by 1 to 4 eV where molecular ions or separate groups, such as NO₂⁻ or VO₄³⁻, hold them.", "Our DFT code gives the quasiparticle levels, and our own scripts extrapolate them in plane waves and k-points and interpolate them onto a denser mesh of k-points.", "Coordinates of k are in the reciprocal axes of the conventional cell.", "The remaining notes are on the crystal's structure and ground state.", "Er is calculated as trivalent, with its 4f electrons held in the core, so their moment and levels are left out. Its PAW file is pslibrary's, regenerated with an added f projector that was set by agreement with VASP."], "structure": {"cell": {"a": 3.998, "c": 22.811}, "sites": [["Rb", "3a", 0, 0, 0], ["Er", "3b", 0, 0, 0.5], ["S", "6c", 0, 0, 0.2307]], "relaxed_in": "r²SCAN+rVV10", "starting_structure": "a measured one from the Crystallography Open Database"}, "values": {"band_gap_eV": 4.09, "gap_type": "indirect", "valence_top_at": "Γ", "conduction_bottom_at": "zone-boundary point k = (0, 0.5, 1)", "least_direct_gap_eV": 4.86, "least_direct_gap_at": "zone-boundary point k = (0, 0.5, 1)", "numerical_error_eV": 0.08, "quasiparticle_weight_at_valence_top": 0.78, "quasiparticle_weight_at_conduction_bottom": 0.82, "gap_between_the_same_states_in_r²SCAN_eV": 2.67, "gap_between_the_same_states_with_bare_exchange_eV": 9.4}, "ground_state": {"method": "r²SCAN+rVV10", "program": "our DFT code", "energy_above_hull_meV_per_atom": 0, "band_gap_eV": 2.63, "magnetic_order_without_4f_moments": "none"}, "notes_on_the_results": {"notes": ["G₀W₀ starts from r²SCAN without rVV10, whose gap on this structure is 2.67 eV.", "On 49 k-points, with the screening and the empty bands cut off at 100 eV, G₀W₀'s gap is an unconverged 3.84 eV. Extrapolating the mesh, from 32 and 49 points, changes that by +0.05 eV. Extrapolating the basis, by runs with harder PAW files and cutoffs of up to 400 eV on a coarser mesh, and by a remainder that is fitted to higher cutoffs in small cells, changes it by +0.19 eV. The numerical error is about ±0.08 eV, mostly from the basis."]}, "run_times": {"this_property": ["Our DFT code, G₀W₀@r²SCAN quasiparticle energies with their ground state, 6 runs (4 atoms): from 5 s (4 k-points, 255 bands, 100 eV screening cutoff) to 39 s (4 k-points, 1,928 bands, 400 eV screening cutoff) on 4 vCPUs (AMD EPYC), summing to 79 s.", "Our DFT code, r²SCAN+rVV10 single point with band energies (4 atoms, 100 k-points, bands at 11 k-points): 5 s on 4 vCPUs (Intel Xeon Platinum 8488C).", "Together these used 5.6 vCPU-minutes."]}}